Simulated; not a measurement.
{"formula": "Rb2BaPt2(CN)8", "space_group": "P4/mmm", "property": "effective masses", "method": {"name": "r²SCAN without spin–orbit coupling or phonons, as the bare bands' conductivity masses, averaged over each edge's carriers at 300 K", "program": "The DFT code and BoltzTraP2 26.3.1", "known_error": "In our tests against HSE06 with spin–orbit coupling, r²SCAN's mean masses were 8% off for the electrons of 12 semiconductors and 13% off for the holes of nine, which were mostly too light."}, "notes": ["A carrier's mass is the harmonic mean over directions.", "The distance to the next band is the least at one k-point, among the states within 0.1 eV of the edge.", "Spin–orbit coupling on its heavy atoms can change the masses markedly.", "Values are capped at 50 mₑ. A heavier mass is only rough, and the interpolation's noise can make it far too light.", "The remaining notes are on the crystal's structure and ground state.", "The gap in r²SCAN is typically 20 to 30% too narrow, by our tests.", "With spin–orbit coupling a gap in r²SCAN is usually too narrow, so it needn't be nearer the real one than the gap without."], "structure": {"cell": {"a": 7.819, "c": 6.968}, "sites": [["Rb", "2e", 0, 0.5, 0.5], ["Ba", "1a", 0, 0, 0], ["Pt", "2h", 0.5, 0.5, 0.2443], ["C", "8r", 0.3211, 0.3211, 0.2414], ["N", "8r", 0.216, 0.216, 0.2383]], "relaxed_in": "r²SCAN", "starting_structure": "a measured one from the Crystallography Open Database"}, "values": {"electron_mass_mₑ": 0.51, "electron_masses_by_direction_mₑ": {"in the ab plane": 1.1, "along c": 0.24}, "electron_density_of_states_mass_mₑ": 0.64, "effective_density_of_conduction_states_at_300_K_per_cm3": 1.3e+19, "conduction_bottom_at": "Γ", "distance_to_the_next_conduction_band_eV": 2.54, "hole_mass_mₑ": 0.78, "hole_masses_by_direction_mₑ": {"in the ab plane": "over 50", "along c": 0.26}, "hole_density_of_states_mass_mₑ": 5.3, "effective_density_of_valence_states_at_300_K_per_cm3": 3e+20, "valence_top_at": "M", "distance_to_the_next_valence_band_eV": 1.1}, "ground_state": {"method": "r²SCAN", "program": "dft", "energy_above_hull_meV_per_atom": 39, "magnetic_order": "none"}, "notes_on_the_results": {"notes": ["The valence band comes within 0.02 eV of its top at Γ too.", "Holes, whose edge lies at M: 720 mₑ in the ab plane and 0.26 along c, with a harmonic mean of 0.78. Their band comes within 0.02 eV of that edge at Γ, where the gap counts as direct. Their density-of-states mass, with all bands and valleys, is 5.25 mₑ. At the edge's own wavevector, the next band lies 1.21 eV lower. Among the states within 0.1 eV of the edge, that vertical distance falls to about 1.10 eV."]}, "run_times": {"this_property": ["r²SCAN single point with band energies, 6 runs (21 atoms, 24 k-points): from 10 s (bands at 24 k-points) to 25 s (bands at 320 k-points) on 16 vCPUs (AMD EPYC), summing to 1.7 min.", "BoltzTraP2, band interpolation and Boltzmann transport (21 atoms, 2 bands, 509 irreducible k-points): 7 s on 4 vCPUs (AMD EPYC).", "Together these used 28 vCPU-minutes."]}}